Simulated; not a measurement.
{"film": "amorphous InGaZnO₄", "defect": "one added H", "method": "Plane-wave PAW DFT in VASP 6.6.1, with the potentials In_d, Ga_d_GW, Zn, O and H, at 450 eV, in a periodic amorphous cell of about 72 metal atoms, made self-consistent at the one k-point (¼, ¼, ¼). Each run begins with a rough one in PBEsol, which in a charged cell gives a BRMIX warning, as it starts from neutral atoms. Every run is a single point at a structure that r²SCAN relaxed in our DFT code, in a cell that a learned potential had quenched. A defect's structure is a minimum from a search about one site. It needn't be the lowest there, nor its charge the stable one. The cell has one defect for about 100 O, and a uniform background cancels any charge. Its O are matched to the perfect film's by the least movement, which also names any vacant site, and a distance from the defect is from the nearest of that site and its H. r²SCAN and LAK are meta-GGAs, and HSE06 is a screened hybrid. A quadrupole coupling, as NMR sees it, is C_Q = eQV_zz/h, where V_zz is the largest principal value in size of the electric field gradient at the nucleus, with the atoms at rest and no spin. η is that tensor's asymmetry, from 0 to 1, and near 1 the sign of C_Q means little. Q is 2.85783 for ²H, −25.58 for ¹⁷O, 772 for ¹¹⁵In, 107 for ⁷¹Ga and 122 for ⁶⁷Zn, in mb (Pyykkö, Mol. Phys. 116, 1328, 2018), the last good to 8%. The cores are frozen, so their polarisation is left out. The atoms described are any H, any hydroxyl's O, the nearest metal to any H on metal and, where electrons are trapped, the nearby metal or pair of metals whose spheres gain most s electrons in r²SCAN. Beside an H, those must also match the metals that hold the electrons in our DFT code. If that leaves no O or no metal, the most changed one is added, which is that within 4 Å whose 1s level the defect moves most, up or down. In, Ga and Zn count as bonded to O within 2.65, 2.35 and 2.5 Å, and to H within 2.45, 2.2 and 2.25, and H to O within 1.3.", "film's_making": "The film is modelled by 8 cubic, periodic and stoichiometric cells of 168 atoms, with no surface and no hydrogen of their own. A learned potential cooled each from a melt, at 10 K/ps from 1,900 to 700 K, at no pressure. r²SCAN relaxed the cells to zero pressure, though a cube keeps a shear stress of about 1 GPa, and aged them: it put a vacancy (neutral, and +2) or a proton at each O, or a hydride beside each metal atom, relaxed, undid that and relaxed again, and kept any form that was over 0.04 eV lower with no O–O or metal–metal bond. A wider search can still find lower ones. A sputtered or ALD film isn't made so, and its structure may differ.", "known_errors": "Against PySCF's r²SCAN with all electrons in 11 small molecules, the gradients at In, Ga and Zn were on average 10 to 12% too small with the usual potentials, and 2 to 4% with semicore ones, which free the next s and p shells. With either they were about 4% too small at O, and 3% too large at H. In four cells of amorphous InGaZnO₄, semicore potentials raised In's by 10%, Ga's by 9% and Zn's by 4%. No value here is corrected for that. In five defects' cells with the usual potentials, a cutoff of 600 eV or four k-points moved an element's in r²SCAN by under 1% on average. No larger cell was tried, and no second code has repeated a film.", "lab_check": "Against seven measured couplings of Zn, Ga and O in crystalline oxides and hydroxides, r²SCAN's median miss was 20%, which misses our bar of 15%, LAK's 20% and HSE06's 18%. r²SCAN's were 20 to 26% too small at three Ga, 43% at the one Zn, and up to 17% too large at three O. With semicore potentials, which we tried afterwards, its median miss was 18%. We found none at In or H, or in a film.", "series": "Quadrupole couplings: added H atoms in amorphous InGaZnO₄", "cell": {"name": "cell 6, site 132", "atoms_with_no_defect": "In24 Ga24 Zn24 O96", "side_Å": 12.75, "film's_density_g/cm³": 5.84}, "charge": "−1", "hydrogen_is": "a hydroxyl", "atoms_within_4_Å_of_the_defect_or_described_below,_by_their_numbers_in_this_cell,_xyz_in_Å": "H 168: 0.00 0.00 0.00; O 151: -0.77 0.51 -0.37; O 86: 0.87 -0.99 1.05; Ga 45: -1.94 -1.03 -0.22; Zn 48: 0.26 0.44 2.27; Ga 34: 2.40 -1.14 0.01; Ga 46: 1.28 1.12 -2.16; In 16: 0.00 2.99 -0.04; O 76: 2.46 -0.32 -1.67; O 102: 1.92 2.22 -0.71; O 112: -2.12 -1.51 1.56; O 83: 0.89 2.30 1.84; O 81: 0.13 -0.02 -3.14; Zn 61: 2.68 1.70 1.04; O 132: 0.59 -2.61 -2.11; Zn 63: -1.06 -1.83 -2.68; O 113: -0.13 2.54 -2.30; Zn 54: 0.85 -2.54 2.44; O 114: -1.34 0.53 3.36; O 165: 3.47 -0.12 1.17; O 75: -3.58 -0.33 -0.77; In 2: -1.72 1.34 -2.99; Zn 55: 0.53 -3.64 -0.45; O 138: 2.49 -3.01 -0.25; Zn 70: 1.84 -1.52 -3.12; Zn 71: -2.55 -3.28 -1.13", "about_this_form": ["Its H is bonded as at charge +1, and metals nearby trap the two further electrons. Except in Ga-rich films with no In, such forms nearly always lie over their site's form at +1 in HSE06, even with the Fermi level at the conduction edge."], "nuclei": [{"nucleus": "²H of atom 168", "is": "a hydroxyl's H", "neighbours_(and_how_many_O_each_metal_has)": "nearest O at 0.992 and 1.69 Å; its O has Ga at 1.93 Å (3 O), In at 2.62 Å (6 O)", "C_Q_MHz": {"r²SCAN": 0.216, "LAK": 0.214, "HSE06": 0.217}, "η": {"r²SCAN": 0.07, "LAK": 0.07, "HSE06": 0.07}}, {"nucleus": "¹⁷O of atom 151", "is": "a hydroxyl's O", "neighbours_(and_how_many_O_each_metal_has)": "Ga at 1.93 Å (3 O), In at 2.62 Å (6 O); H at 0.992 Å", "from_the_defect_Å": 0.99, "in_the_perfect_film": "Ga at 1.88 Å (5 O), Ga at 2.23 Å (6 O), In at 2.30 Å (6 O), In at 2.38 Å (6 O)", "moved_from_there_Å": 0.5, "in_the_perfect_film_in_r²SCAN": {"C_Q_MHz": -3.3, "η": 0.62}, "C_Q_MHz": {"r²SCAN": 5.61, "LAK": 5.58, "HSE06": 5.74}, "η": {"r²SCAN": 0.56, "LAK": 0.69, "HSE06": 0.54}}, {"nucleus": "⁷¹Ga of atom 45", "is": "a metal with a share of the trapped electrons", "neighbours": "O at 1.85, 1.86 and 1.93 Å; nearest metal Zn at 2.50 Å", "from_the_defect_Å": 2.21, "in_the_perfect_film": "O at 1.86, 1.88, 1.92, 2.00 and 2.24 Å; nearest metal Zn at 3.06 Å", "moved_from_there_Å": 0.67, "s_electrons_gained_in_r²SCAN": 0.12, "in_the_perfect_film_in_r²SCAN": {"C_Q_MHz": -21.9, "η": 0.26}, "C_Q_MHz": {"r²SCAN": 6.8, "LAK": 8.0, "HSE06": 7.5}, "η": {"r²SCAN": 0.51, "LAK": 0.69, "HSE06": 0.54}}, {"nucleus": "⁶⁷Zn of atom 71", "is": "a metal with a share of the trapped electrons", "neighbours": "O at 1.97, 2.04 and 2.05 Å; nearest metal Ga at 2.50 Å", "from_the_defect_Å": 4.31, "in_the_perfect_film": "O at 1.94, 1.99, 1.99 and 1.99 Å; nearest metal Zn at 2.93 Å", "moved_from_there_Å": 0.11, "s_electrons_gained_in_r²SCAN": 0.08, "in_the_perfect_film_in_r²SCAN": {"C_Q_MHz": -13.8, "η": 0.31}, "C_Q_MHz": {"r²SCAN": -17.8, "LAK": -19.2, "HSE06": -19.6}, "η": {"r²SCAN": 0.45, "LAK": 0.42, "HSE06": 0.4}}], "other_atoms_within_4_Å": {"columns": "the atom (and its neighbours), its distance from the defect in Å, C_Q in MHz in the perfect film in r²SCAN, the same here in r²SCAN, LAK and HSE06, and η here in r²SCAN", "rows": ["O 86 (GaZn2, was Ga2Zn2) 1.68 -2.93 4.21 4.03 4.28 0.79", "Zn 48 (4 O) 2.33 19.5 20.6 21.0 21.1 0.81", "Ga 34 (4 O) 2.66 16.5 14.7 14.8 15.1 0.35", "Ga 46 (5 O, was 6 O) 2.75 11.7 15.2 15.4 15.7 0.67", "In 16 (6 O) 2.99 -310 331 327 346 0.89", "O 76 (Ga2Zn) 2.99 3.73 3.28 3.12 3.40 0.78", "O 102 (In2GaZn) 3.03 1.52 1.80 1.71 1.90 0.71", "O 112 (InGa2) 3.03 5.72 5.09 4.81 5.30 0.65", "O 83 (In2Zn2) 3.08 -1.83 1.84 1.70 1.99 0.82", "O 81 (InGaZn3) 3.14 -2.76 2.41 2.33 2.47 0.84", "Zn 61 (4 O) 3.34 -14.9 -15.3 -15.6 -15.8 0.27", "O 132 (InZn3, was GaZn3) 3.41 -1.01 -2.75 -2.70 -2.82 0.52", "Zn 63 (4 O) 3.41 -18.0 -24.8 -25.0 -25.5 0.95", "O 113 (In2Ga2) 3.43 -3.47 2.78 -2.66 -2.87 0.99", "Zn 54 (4 O) 3.62 20.3 16.0 16.3 16.2 0.63", "O 114 (GaZn2) 3.66 -3.24 -3.24 -3.00 -3.40 0.72", "O 165 (InGa2Zn) 3.66 2.77 2.78 2.66 2.84 0.45", "O 75 (Ga2Zn) 3.67 4.79 4.25 3.94 4.42 0.62", "In 2 (5 O, was 6 O) 3.70 157 267 264 280 0.49", "Zn 55 (4 O) 3.71 -14.6 -25.3 -25.8 -26.6 0.66", "O 138 (InGaZn2) 3.91 2.22 -2.39 -2.33 -2.48 0.72", "Zn 70 (5 O, was 4 O) 3.93 28.9 27.6 28.1 27.7 0.44"]}, "run_times": ["r²SCAN ground state, with core levels and field gradients, in VASP, 2 runs (168 to 169 atoms): 497 to 517 s each on 16 vCPUs (AMD EPYC, Intel Xeon).", "LAK ground state, with core levels and field gradients, in VASP (169 atoms): 766 s on 16 vCPUs (AMD EPYC).", "HSE06 ground state, with core levels and field gradients, in VASP (169 atoms): 2,465 s on 16 vCPUs (AMD EPYC)."]}